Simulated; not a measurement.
{"formula": "LaY3Te6", "space_group": "P2_1/m", "property": "band gap", "method": {"name": "HSE06, without phonons or spin–orbit coupling, but for the values that name the coupling", "program": "dft", "known_error": "In our tests on 27 semiconductors to which it gave under 1 eV, HSE06 missed the measured gap by 0.2 eV on average."}, "notes": ["The change that spin–orbit coupling makes to the gap is from HSE06 made self-consistent with it.", "HSE06's band edges weren't searched for again with the coupling, so its gap with that may really be narrower.", "In our tests on 16 gaps under 4 eV, HSE06 with the coupling was 0.2 eV narrower than measured on average, and it can be 1 eV narrower in an ionic crystal."], "caution": "The crystal's structure or ground state is in some doubt; see the notes after the results.", "values": {"band_gap_eV": 0.82, "gap_type": "direct", "valence_top_at": "Γ", "conduction_bottom_at": "Γ", "least_direct_gap_eV": 0.82, "band_gap_with_spin_orbit_eV": 0.63, "least_direct_gap_with_spin_orbit_eV": 0.63}, "structure": {"cell": {"a": 12.495, "b": 4.403, "c": 12.825, "beta": 109.35}, "sites": [["La", "2e", 0.0486, 0.25, 0.1974], ["Y", "2e", 0.1563, 0.25, 0.5839], ["Y", "2e", 0.4388, 0.25, 0.3354], ["Y", "2e", 0.6811, 0.25, 0.0004], ["Te", "2e", 0.1184, 0.25, 0.9669], ["Te", "2e", 0.39, 0.25, 0.5579], ["Te", "2e", 0.4839, 0.25, 0.1171], ["Te", "2e", 0.7375, 0.25, 0.7741], ["Te", "2e", 0.8031, 0.25, 0.2496], ["Te", "2e", 0.9151, 0.25, 0.5945]], "relaxed_in": "r²SCAN+rVV10", "starting_structure": "a calculated one from the Alexandria database"}, "ground_state": {"method": "r²SCAN+rVV10", "program": "dft", "energy_above_hull_meV_per_atom": 9, "band_gap_eV": 0.55, "band_gap_with_spin_orbit_eV": 0.4, "magnetic_order": "none"}, "notes_on_the_results": {"notes": ["The remaining notes are on the crystal's structure and ground state.", "The ground state's band edges weren't searched for again with spin–orbit coupling, so its gap with that may be too wide."]}, "run_times": {"this_property": ["HSE06 single point with band energies (20 atoms, 18 k-points, bands at 3 k-points): 41 s on 32 vCPUs (AMD EPYC).", "HSE06 single point with band energies (20 atoms, 8 k-points, bands at 1 k-point): 28 s on 16 vCPUs (AMD EPYC).", "HSE06+SOC single point with band energies (20 atoms, 8 k-points, bands at 1 k-point): 1.8 min on 32 vCPUs (AMD EPYC).", "Together these used 86 vCPU-minutes."]}}